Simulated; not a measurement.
{"formula": "PdPt15Zn4", "space_group": "P4/mmm", "property": "Bader charges", "method": {"name": "r²SCAN, with Bader's analysis of the density", "program": "our DFT code", "known_error": "In our tests on over 100 crystals, our DFT code's and VASP's mean charges of an element differed by 0.01 e in the median, and by about 0.3 e at most, in perchlorates, where our DFT code's match a calculation with all the electrons."}, "notes": ["Sites are numbered by element in the order of the structure's list, and are given only where an element's atoms differ by 0.05 e or more.", "A Bader charge is not an oxidation state: in a salt it's usually smaller, and in an alloy it also counts how the atoms share the space.", "Our own script averages the atoms' charges, and gives any maximum of the density on a bond between two like atoms of a non-metal or metalloid to those atoms.", "Electrons between the atoms, as in an electride, count as an atom's unless the density has a maximum there.", "The values leave out spin–orbit coupling."], "structure": {"cell": {"a": 3.9, "c": 19.518}, "sites": [["Pd", "1a", 0, 0, 0], ["Pt", "1c", 0.5, 0.5, 0], ["Pt", "2e", 0, 0.5, 0.5], ["Pt", "2h", 0.5, 0.5, 0.2011], ["Pt", "2h", 0.5, 0.5, 0.3999], ["Pt", "4i", 0, 0.5, 0.1025], ["Pt", "4i", 0, 0.5, 0.3005], ["Zn", "2g", 0, 0, 0.2013], ["Zn", "2g", 0, 0, 0.4007]], "relaxed_in": "r²SCAN", "starting_structure": "a calculated one from the Alexandria database"}, "values": {"mean_charges_e": {"Pd": 0.19, "Pt": -0.23, "Zn": 0.82}, "charges_of_unlike_sites_e": {"Pt1": -0.11, "Pt2": -0.28, "Pt3": -0.24, "Pt4": -0.27, "Pt5": -0.17, "Pt6": -0.27}, "mean_basin_volumes_Å3": {"Pd": 13.5, "Pt": 16.3, "Zn": 9.7}}, "ground_state": {"method": "r²SCAN", "program": "our DFT code", "energy_above_hull_meV_per_atom": 0, "magnetic_order": "none"}, "run_times": {"this_property": ["Our DFT code, r²SCAN single point with Bader charges (20 atoms, 864 k-points): 53 s on 16 vCPUs (AMD EPYC)."]}}